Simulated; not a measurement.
{"step": "Si–H + HF → Si–F + H₂", "site": "a dangling bond on Si, backed by three O", "place": "4.3 Å into the amorphous SiO₂ from interface 2, Si(110) under SiO₂", "stack": "SiO₂ on Si(110)", "series": ["a molecule that takes the H off one passivated site (at H127, a dangling bond on Si, backed by three O) in a stack of SiO₂ on Si(110), by the molecule", "the step X–H + HF → X–F + H₂ (X is the site's own atom), at the dangling bonds in a stack of SiO₂ on Si(110)", "X–H + HF → X–F + H₂ (X is the site's own atom), at the dangling bond that H127 leaves in a stack of SiO₂ on Si(110), and in stacks of the same bonding, by the channel's share of Ge"], "model": "The clean cell has 231 atoms and is 10.9 × 11.5 Å in the plane. It repeats 19 Å of Si and 12 Å of amorphous SiO₂, with no vacuum. In the plane the Si has r²SCAN's lattice constant (a = 5.444 Å). The film is one small, fully bonded network of about 2.3 g/cm³, which stands in for the glass. The channel's atoms with one, two and three bonds to O number 10, 1 and 0 at interface 1, and 10, 0 and 0 at interface 2. The cell is one of 48 networks that were annealed by switching bonds under a model of springs, with six H atoms on chosen sorts of site. The learned potential PET-MAD relaxed the lowest, and r²SCAN chose among eight for a low energy, a clean gap, a small field in the channel and a usual density. The cell was aged until 47 anneals and pushes with PET-MAD proposed nothing that r²SCAN put 0.01 eV lower. r²SCAN then relaxed its atoms and its period. A real interface has many local structures, and this is only one.", "method": "Plane-wave PAW DFT in our DFT code, with waves that fade out about a cutoff of 510 eV and end at 561, the one k-point (¼, ¼, ¼) and 0.01 eV of Gaussian smearing. A model of springs sketched routes for this step, with its possible partners and the sides from which they meet. A learned potential followed those, and proposed 3 routes. The meta-GGA r²SCAN took a single point at each one's top, and relaxed the ends of each, with all atoms free in a fixed lattice. It ran a climbing-image nudged elastic band of five inner images on 3 of them, and the one with about the lowest top is given, with a preference for the named bonds and for low ends. The screened hybrid HSE06 then relaxed that route's ends and band again. The values in the double range-separated hybrid HISS are single points on HSE06's structures. The values in r²SCAN+rVV10 and the GGA RPBE are single points on r²SCAN's structures. The periodic images of each stage's fitted dipole are removed by this study's own model of layered dielectrics. Every functional's start, top and end were solved with a search for lower electronic states. This is one step at one site of one model, and another mechanism can be lower. The energies have no vibrations, tunnelling or temperature.", "known_errors": "Against 10 measured activation energies of H₂'s reaction with dangling bonds and of the H's loss, with zero-point terms, HSE06 was 0.35 eV off on average (16% of their size). That missed our marks, but beat predicting no change between like cases. The others' mean misses were: HISS 0.36 eV (17%), r²SCAN 0.39 eV (18%). At the Si and Ge of a channel, its barriers counted from H₂ in the gas were on average 0.33 eV too low (21%), and its energies to free an H atom 0.48 eV too high (18%). Some of the measured barriers count from H₂ dissolved in the oxide, which could move that first error by 0.1 eV (6%) either way. Those are all in Si, SiGe, SiC or SiO₂, and no other material's, passivant's or step's energy was checked. In 162 cases drawn at random, a wider search from another seed found a top over 0.1 eV lower in r²SCAN for 11, by up to 1.05 eV (65% of its barrier). In 124 cases, VASP's r²SCAN barrier on the same structures differed by 0.01 eV on average (0.9%). A site alone was relaxed once from the clean stack's structure, with no search for lower forms. ", "notes": ["In r²SCAN another route's start, with the reactants placed otherwise, lies 0.34 eV under this one's, so the barrier from there is that much higher."], "conventions": "The reaction energy is the end's less the start's. Each is this route's own local minimum, with the reactants or the products side by side, and their lowest form can lie well under it. Atoms keep their numbers in the clean stack, but for added ones and the site's own H, which follow those, and z runs across the layers. Each near atom is given in one periodic image, so a bond may cross the cell's edge. An IAO charge is an atom's charge in our DFT code's intrinsic atomic orbitals.", "bonds_in_HSE06": {"broken": ["Si126–H232", "F233–H234"], "formed": ["Si126–F233", "H232–H234"]}, "barrier_eV": {"HSE06": 1.32, "HISS": 1.45, "r²SCAN": 1.24, "r²SCAN+rVV10": 1.24, "RPBE": 1.19}, "reverse_barrier_eV": {"HSE06": 2.6, "HISS": 2.78, "r²SCAN": 2.59, "r²SCAN+rVV10": 2.57, "RPBE": 2.49}, "reaction_energy_eV": {"HSE06": -1.28, "HISS": -1.34, "r²SCAN": -1.34, "r²SCAN+rVV10": -1.33, "RPBE": -1.3}, "eV over the neutral passivated site alone and HF in the gas": {"start": {"HSE06": 0.2, "HISS": 0.14, "r²SCAN": 0.0, "r²SCAN+rVV10": -0.15, "RPBE": 0.58}, "top": {"HSE06": 1.52, "HISS": 1.59, "r²SCAN": 1.25, "r²SCAN+rVV10": 1.09, "RPBE": 1.77}, "end": {"HSE06": -1.08, "HISS": -1.19, "r²SCAN": -1.34, "r²SCAN+rVV10": -1.48, "RPBE": -0.72}}, "eV over the neutral passivated site alone and H₂ in the gas": {"start": {"HSE06": 1.44, "HISS": 1.46, "r²SCAN": 1.45, "r²SCAN+rVV10": 1.34, "RPBE": 1.69}, "top": {"HSE06": 2.76, "HISS": 2.91, "r²SCAN": 2.7, "r²SCAN+rVV10": 2.58, "RPBE": 2.87}, "end": {"HSE06": 0.16, "HISS": 0.13, "r²SCAN": 0.11, "r²SCAN+rVV10": 0.01, "RPBE": 0.39}}, "reaction_energy_between_the_separated_parts_eV": {"HSE06": -1.25, "HISS": -1.32, "r²SCAN": -1.45, "r²SCAN+rVV10": -1.49, "RPBE": -1.11}, "agreement_of_the_functionals": {"spread_of_the_barrier": "0.26 eV, or 20% of HSE06's barrier", "all_give_the_reaction_energy_one_sign": true}, "paths": {"HSE06": {"distance_along_it_angstrom": [0.0, 1.45, 3.2, 4.89, 6.52, 8.35, 10.13], "uncorrected_energy_eV": [0.0, 0.14, 0.32, 1.32, -0.83, -1.12, -1.28], "lengths_angstrom": {"Si126–H232": [1.45, 1.45, 1.45, 1.63, 2.58, 2.88, 3.59], "Si126–F233": [2.86, 2.81, 2.74, 1.91, 1.58, 1.57, 1.57], "H232–H234": [2.4, 2.47, 2.16, 1.06, 0.74, 0.74, 0.74], "F233–H234": [0.93, 0.94, 0.92, 1.11, 2.06, 2.53, 3.35]}}, "r²SCAN": {"distance_along_it_angstrom": [0.0, 1.61, 3.35, 4.99, 6.77, 8.55, 10.21], "uncorrected_energy_eV": [0.0, 0.15, 0.32, 1.24, -0.95, -1.22, -1.34], "lengths_angstrom": {"Si126–H232": [1.46, 1.45, 1.45, 1.62, 2.58, 2.86, 3.55], "Si126–F233": [2.87, 2.81, 2.74, 1.92, 1.58, 1.57, 1.57], "H232–H234": [2.39, 2.47, 2.13, 1.06, 0.74, 0.74, 0.74], "F233–H234": [0.94, 0.94, 0.93, 1.12, 2.14, 2.52, 3.24]}}}, "hydrogen's_vibrations_in_r²SCAN": {"moving_atoms_with_all_others_held": ["H232", "H234"], "harmonic_modes_per_cm": {"start": [564, 609, 795, 919, 2336, 3604], "top": ["734i", 572, 1102, 1291, 1818, 1977], "end": [275, 310, 325, 395, 438, 4413]}, "zero_point_energy_to_add_eV": {"barrier": {"H": -0.128, "D": -0.091}, "reverse_barrier": {"H": 0.037, "D": 0.026}, "reaction_energy": {"H": -0.166, "D": -0.117}}}, "rates": {"about": "Estimates as (kT/h) exp(−barrier/kT), with any zero-point term above, and with no entropy or tunnelling. They are for atoms that already lie as at that end, so the supply of a reactant isn't in them. A barrier under 0.15 eV has none, nor has a path with no top between its ends, or an end that is held or that lies over a dip. The isotope ratio is from the harmonic partition functions of the modes above. An error of 0.1 eV is a factor of 18 at 125 °C, and of 6 at 400 °C.", "forward at 125 °C": {"log10_per_second": {"HSE06": -2.2, "HISS": -3.8, "r²SCAN": -1.2, "r²SCAN+rVV10": -1.2, "RPBE": -0.5}, "spread_in_decades": 3.3, "rate_over_that_with_D_for_every_moving_H": 3.6}, "forward at 400 °C": {"log10_per_second": {"HSE06": 4.2, "HISS": 3.2, "r²SCAN": 4.8, "r²SCAN+rVV10": 4.8, "RPBE": 5.2}, "spread_in_decades": 2.0, "rate_over_that_with_D_for_every_moving_H": 2.4}, "reverse at 125 °C": {"log10_per_second": {"HSE06": -20.5, "HISS": -22.7, "r²SCAN": -20.3, "r²SCAN+rVV10": -20.1, "RPBE": -19.1}, "spread_in_decades": 3.6, "rate_over_that_with_D_for_every_moving_H": 1.6}, "reverse at 400 °C": {"log10_per_second": {"HSE06": -6.6, "HISS": -7.9, "r²SCAN": -6.5, "r²SCAN+rVV10": -6.4, "RPBE": -5.8}, "spread_in_decades": 2.1, "rate_over_that_with_D_for_every_moving_H": 1.8}}, "electrons_in_HSE06": {"gap of Si, eV": 1.13, "start": {"iao_charges": {"H232": -0.17, "F233": -0.5, "H234": 0.46, "Si126": 1.58}}, "top": {"iao_charges": {"H232": -0.18, "F233": -0.48, "H234": 0.36, "Si126": 1.72}, "localised orbitals over the valence edge of Si": [{"eV": -3.31, "spin": "both", "filling": 1.0, "largest_shares": {"O204": 0.22, "H232": 0.19, "F233": 0.11, "H234": 0.05}}]}, "end": {"iao_charges": {"H232": 0.02, "F233": -0.54, "H234": -0.03, "Si126": 1.92}}}, "ends_in_HSE06": {"start": [{"atom": "H232", "bonds_angstrom": {"Si126": 1.454}}, {"atom": "F233", "bonds_angstrom": {"H234": 0.933}}, {"atom": "H234", "bonds_angstrom": {"F233": 0.933}}, {"atom": "Si126", "bonds_angstrom": {"H232": 1.454, "O208": 1.596, "O172": 1.619, "O204": 1.629}, "bond_angles_degrees": [105.2, 106.7, 108.0, 109.8, 112.1, 114.7]}], "end": [{"atom": "H232", "bonds_angstrom": {"H234": 0.742}}, {"atom": "F233", "bonds_angstrom": {"Si126": 1.57}}, {"atom": "H234", "bonds_angstrom": {"H232": 0.742}}, {"atom": "Si126", "bonds_angstrom": {"F233": 1.57, "O208": 1.584, "O172": 1.599, "O204": 1.612}, "bond_angles_degrees": [108.1, 108.5, 108.7, 109.6, 110.0, 111.9]}]}, "near_atoms_in_HSE06_angstrom": {"start": {"H234": [-1.8, 0.37, -1.35], "H232": [-0.13, -0.35, 0.21], "F233": [-1.94, -0.55, -1.34], "Si126": [-0.13, -1.77, 0.52], "O164": [1.22, 1.72, 1.06], "O172": [0.6, -1.94, 1.95], "O208": [-1.58, -2.41, 0.71], "O204": [0.65, -2.64, -0.62], "O206": [-1.65, 2.1, -1.61], "O194": [0.13, -1.47, -2.88], "O218": [-0.98, 1.76, 2.51], "O190": [2.06, 0.25, -2.83], "O201": [3.19, 1.46, -0.81], "O212": [2.96, -0.69, 2.02], "O180": [-0.35, 0.93, -3.65], "Si139": [0.29, -2.88, -2.16], "Si143": [2.06, -1.92, 2.57], "Si141": [-0.89, 2.32, -3.06], "O162": [-3.7, 1.63, -0.08], "Si158": [-3.07, 2.72, -1.06], "Si138": [3.24, 1.25, -2.42], "Si147": [-2.85, -3.37, 0.72], "O210": [-1.12, -3.67, -2.32], "O215": [-4.03, -2.6, -0.06], "O199": [2.84, -3.28, 2.18], "O167": [-4.48, -0.87, -2.1], "Si152": [4.53, -0.56, 2.41], "Si140": [-4.6, -2.39, -1.57], "O211": [5.35, 0.2, 1.24], "O223": [-3.87, 0.99, -3.96], "O128": [4.71, -2.72, -1.66], "H129": [4.36, -3.61, -1.66]}, "top, those over 0.1 Å from the start": {"H234": [0.0, 0.0, 0.0], "H232": [0.83, -0.59, -0.3], "F233": [-1.01, -0.13, 0.44], "Si126": [-0.05, -1.78, 0.38], "O172": [0.58, -1.79, 1.86], "O208": [-1.48, -2.5, 0.48], "O204": [0.71, -2.81, -0.65], "O194": [0.09, -1.52, -2.79], "O190": [2.09, 0.14, -2.81], "Si139": [0.31, -2.99, -2.2], "Si147": [-2.78, -3.39, 0.65], "O210": [-1.09, -3.78, -2.37], "O167": [-4.22, -0.87, -2.16], "Si140": [-4.5, -2.38, -1.63], "O128": [4.79, -2.59, -1.73], "H129": [4.39, -3.45, -1.77]}, "end, those over 0.1 Å from the start": {"H234": [2.97, -1.03, -0.37], "H232": [3.24, -1.62, -0.74], "F233": [-0.3, -0.37, -0.17], "Si126": [-0.15, -1.82, 0.41], "O172": [0.59, -1.74, 1.82], "O204": [0.65, -2.75, -0.63], "O206": [-1.6, 2.2, -1.56], "O212": [2.95, -0.58, 2.07], "Si143": [2.01, -1.82, 2.54], "O210": [-1.06, -3.79, -2.36], "O199": [2.77, -3.19, 2.16], "O167": [-4.3, -0.89, -2.13], "Si140": [-4.51, -2.42, -1.65], "O128": [4.81, -2.78, -1.83], "H129": [4.55, -3.67, -2.06]}}, "other_routes_in_r²SCAN": ["Its top lies 0.01 eV under the given one's.", "It came to the given one's energies again."], "run_times": ["r²SCAN relaxation in our DFT code (231 atoms): 48 s on 16 vCPUs (AMD EPYC).", "r²SCAN single point with a search for lower states in our DFT code, 5 runs (231 to 233 atoms): 91 to 302 s each on 16 vCPUs (AMD EPYC, AMD EPYC 9755, Intel Xeon).", "sketches of the reaction's routes from a model of springs: 5 s on 2 vCPUs (AMD EPYC).", "searches for saddles and their ends with a learned potential, and not DFT (233 atoms): 161 s on one shared H100.", "r²SCAN single point in our DFT code, 3 runs (233 atoms): 34 to 40 s each on 16 vCPUs (AMD EPYC, Intel Xeon).", "r²SCAN relaxation of a reaction's end in our DFT code, 7 runs (231 to 233 atoms): 61 to 141 s each on 16 vCPUs (AMD EPYC, Intel Xeon, Intel Xeon 6975P-C).", "r²SCAN elastic band in our DFT code, 3 runs (233 atoms): 1,113 to 3,152 s each on 16 vCPUs (AMD EPYC, Intel Xeon).", "HSE06 relaxation in our DFT code (231 atoms): 241 s on 16 vCPUs (AMD EPYC).", "HSE06 single point with a search for lower states in our DFT code, 2 runs (231 atoms): 35 to 36 s each on one H100.", "HSE06 relaxation of a reaction's end in our DFT code, 2 runs (233 atoms): 163 to 285 s each on 16 vCPUs (AMD EPYC).", "HSE06 elastic band in our DFT code (233 atoms): 2,347 s on 32 vCPUs (AMD EPYC).", "HSE06 single point with a search for lower states in our DFT code, 3 runs (233 atoms): 637 to 656 s each on 32 vCPUs (AMD EPYC, Intel Xeon).", "HSE06 relaxation of a reaction's end in our DFT code (231 atoms): 15 s on one H100.", "HISS single point with a search for lower states in our DFT code, 3 runs (233 atoms): 966 to 1,506 s each on 32 vCPUs (AMD EPYC 9755, Intel Xeon).", "HISS single point with a search for lower states in our DFT code, 2 runs (231 atoms): 45 to 59 s each on one H100.", "RPBE single point with a search for lower states in our DFT code, 5 runs (231 to 233 atoms): 56 to 238 s each on 16 vCPUs (AMD EPYC, AMD EPYC 9755, Intel Xeon).", "r²SCAN+rVV10 single point with a search for lower states in our DFT code, 5 runs (231 to 233 atoms): 77 to 241 s each on 16 vCPUs (AMD EPYC, Intel Xeon).", "r²SCAN displacements of hydrogen in our DFT code, 3 runs (233 atoms): 238 to 627 s each on 16 vCPUs (AMD EPYC, Intel Xeon)."]}